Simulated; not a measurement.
{"formula": "Ag3Cu3P2S8", "space_group": "P1", "property": "point defect", "of": {"defect": "Ag on Cu's site", "site": ["Cu", "1a", 0.494, 0.8416, 0.2468]}, "method": {"name": "HSE06 supercell at one k-point, with the atoms held where r²SCAN left them after a search in PBEsol, and corrected for its size", "program": "VASP 6.6.1, with our DFT code for the band gap and the permittivities, and pydefect 0.10.1 for the correction", "known_error": "This sort of defect wasn't checked systematically, but donors' levels deeper than 0.1 eV were 0.3 eV from measured ones on average, and anion vacancies' 0.5 eV."}, "notes": ["Where Ag has a partly filled d or f shell, its levels are less sure, since its structures and spins come from semilocal functionals, and a hybrid too can misplace such a shell.", "An electron that might trap itself beside it wasn't sought. Only the nearest neighbours are listed, so longer bonds may be left out.", "The remaining notes are on the crystal's structure and ground state.", "r²SCAN puts Cu's and Ag's filled d levels too high, so such a compound's gap is typically 0.6 to 1.1 eV too narrow, and can close."], "structure": {"cell": {"a": 6.261, "b": 6.365, "c": 7.705, "alpha": 89.59, "beta": 89.63, "gamma": 89.48}, "sites": [["Ag", "1a", 0, 0, 0], ["Ag", "1a", 0.0079, 0.474, 0.7398], ["Ag", "1a", 0.4834, 0.2983, 0.4914], ["Cu", "1a", 0.0023, 0.4863, 0.2464], ["Cu", "1a", 0.4877, 0.8577, 0.7512], ["Cu", "1a", 0.494, 0.8416, 0.2468], ["P", "1a", 0.4944, 0.3482, 0.0019], ["P", "1a", 0.9805, 0.974, 0.4919], ["S", "1a", 0.313, 0.9351, 0.4967], ["S", "1a", 0.3624, 0.5026, 0.2161], ["S", "1a", 0.4001, 0.0326, 1.0012], ["S", "1a", 0.4005, 0.5022, 0.7772], ["S", "1a", 0.821, 0.363, 0.0141], ["S", "1a", 0.8521, 0.8471, 0.7159], ["S", "1a", 0.859, 0.8161, 0.278], ["S", "1a", 0.8894, 0.2846, 0.4752]], "relaxed_in": "r²SCAN", "starting_structure": "a calculated one from the Materials Project"}, "values": {"host_band_gap_eV": 2.33, "stable_charges": [0], "transition_levels": []}, "ground_state": {"method": "r²SCAN", "program": "our DFT code", "energy_above_hull_meV_per_atom": 6, "magnetic_order": "none"}, "notes_on_the_results": {"notes": ["Charges from +2 to −2 were calculated, in a supercell of 64 atoms whose images lie 11.8 Å apart. There, at one mean-value k-point, away from Γ, VASP relaxed 18 defect structures with PBEsol, and then, with r²SCAN, the best at each charge that the defect held. A relaxation stops, often at its first step in the second functional, once it is predicted to gain under 4 meV more in the first or 8 meV in the second, and that gain is counted. One that runs out of steps may have up to 50 meV left. The size correction (after Kumagai and Oba) uses a static permittivity of 9.3 to 9.9 by axis. Of three sites it is on the one that is lowest at a charge of 0, by 0.03 and 0.18 eV in PBEsol. Its other charges were started only there, and on another site its levels may differ.", "VASP then ran HSE06 on two of the defect's structures and on the perfect cell, with the atoms held. Those are the states that were stable in r²SCAN or might become so, with any other spin that lay lowest in PBEsol but that neither of the two could hold, and the hybrid hasn't tested any other charge. The valence-band top is the perfect cell's highest level, moved by r²SCAN's step from its k-point to the true top, and the gap of 2.3 eV is HSE06's by our DFT code.", "The defect is neutral at every Fermi level, with no level found in the gap. No positive state was found to be stable in the gap. No negative state was found to be stable in the gap (though the crossing (0/−2) lies only 0.31 eV inside the conduction band).", "Counting from the valence-band top, the study from r²SCAN's energies, in the same gap, has no level in the gap.", "At a charge of 0, it has 4 S at 2.47 to 2.55 Å, where Cu had 4 S at 2.30 to 2.33 Å."]}, "run_times": {"this_property": ["Our DFT code, r²SCAN single point (16 atoms, 36 k-points): 21 s on 4 vCPUs (AMD EPYC).", "Our DFT code, HSE06 single point with band energies (16 atoms, 54 k-points, bands at 4 k-points): 3.0 min on 32 vCPUs (AMD EPYC).", "Our DFT code, r²SCAN single point with band energies (16 atoms, 64 k-points, bands at 4 k-points): 13 s on 16 vCPUs (AMD EPYC).", "Our DFT code, r²SCAN DFPT Γ-point phonons, permittivity and Born charges with their ground state (16 atoms, 54 k-points, further k-points of its own for the field's response): 3.4 min on 16 vCPUs (AMD EPYC).", "pydefect, finite-size charge corrections, 15 runs: 2 to 3 s each on 4 vCPUs, summing to 31 s.", "Its runs, timed or not, include those on the perfect crystal, and the semilocal search for the defect's structures."]}}